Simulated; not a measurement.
{"formula": "Cs2HfCl4F2", "space_group": "C2/m", "property": "effective masses", "method": {"name": "r²SCAN+rVV10 without spin–orbit coupling or phonons, as the bare bands' conductivity masses, averaged over each edge's carriers at 300 K", "program": "The DFT code and BoltzTraP2 26.3.1", "known_error": "We have no test on bands as narrow as its holes', whose masses depend strongly on the functional, and whose real carriers often hop as small polarons, while in our tests the electrons' masses of 12 semiconductors were 8% off HSE06's."}, "notes": ["A carrier's mass is the harmonic mean over directions.", "The distance to the next band is the least at one k-point, among the states within 0.1 eV of the edge.", "Values are capped at 50 mₑ. A heavier mass is only rough, and the interpolation's noise can make it far too light.", "The remaining notes are on the crystal's structure and ground state.", "The gap of a halide in r²SCAN+rVV10 is typically 25 to 35% too narrow, by our tests."], "values": {"electron_mass_mₑ": 2.8, "electron_masses_by_direction_mₑ": {"along b": 1.0, "at 23° from c": 12, "at 6° from [101]": "over 50"}, "electron_density_of_states_mass_mₑ": 6.0, "effective_density_of_conduction_states_at_300_K_per_cm3": 3.7e+20, "conduction_bottom_at": "Γ", "distance_to_the_next_conduction_band_eV": 0.93, "hole_mass_mₑ": 3.1, "hole_masses_by_direction_mₑ": {"along b": 1.2, "at 4° from [10−1]": 8.3, "at 28° from the normal to the ab plane": 30}, "hole_density_of_states_mass_mₑ": 6.8, "effective_density_of_valence_states_at_300_K_per_cm3": 4.4e+20, "valence_top_at": "Γ", "distance_to_the_next_valence_band_eV": 0.04}, "structure": {"cell": {"a": 11.804, "b": 7.21, "c": 5.818, "beta": 100.95}, "sites": [["Cs", "4i", 0.3303, 0, 0.6696], ["Hf", "2a", 0, 0, 0], ["Cl", "8j", 0.0941, 0.2442, 0.8042], ["F", "4i", 0.134, 0, 0.2605]], "relaxed_in": "r²SCAN+rVV10", "starting_structure": "a calculated one from the Alexandria database"}, "ground_state": {"method": "r²SCAN+rVV10", "program": "dft", "energy_above_hull_meV_per_atom": 29, "magnetic_order": "none"}, "notes_on_the_results": {"notes": ["Electrons, whose edge lies at Γ: 1.03 mₑ along b, 11.5 at 23° from c and 79 at 6° from [101], with a harmonic mean of 2.81. Their density-of-states mass, with all bands and valleys, is 5.97 mₑ. At the edge's own wavevector, the next band lies 1.01 eV higher. Among the states within 0.1 eV of the edge, that vertical distance falls to about 0.93 eV."]}, "run_times": {"this_property": ["r²SCAN+rVV10 single point with band energies, 5 runs (9 atoms, 48 k-points): from 7 s (bands at 67 k-points) to 26 s (bands at 320 k-points) on 16 vCPUs (Intel Xeon), summing to 77 s.", "r²SCAN+rVV10 single point with band energies (9 atoms, 48 k-points, bands at 1 k-point): 9 s on 4 vCPUs (Intel Xeon).", "BoltzTraP2, band interpolation and Boltzmann transport (9 atoms, 6 bands, 576 irreducible k-points): 5 s on 4 vCPUs (AMD EPYC).", "Together these used 21 vCPU-minutes."]}}